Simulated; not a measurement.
{"what": "One Ar atom of 15 eV hits bare W(110), along the normal, as an ion from a plasma would", "aimed_at": "a point 0.1 Å from the middle of the widest gap between the top atoms", "series": "Other records change one of the energy, the projectile, the angle, the aim and the surface.", "method": "Born–Oppenheimer dynamics on r²SCAN forces from plane-wave PAW DFT in VASP, at a cutoff of 400 eV, with the PAW files W_sv_GW and Ar_GW, the Γ point, Gaussian smearing of 0.2 eV and no dipole correction. Our script moved the atoms by velocity Verlet, with a varying time step. The slab was relaxed in r²SCAN, to forces of 0.03 eV/Å, and starts at rest, with no thermal or zero-point motion. The Ar arrives as a neutral atom with 15 eV far from the surface, and stands for an ion that has been neutralised on its way in. The atoms at the slab's back are on weak springs, with friction and a mass of at least 16 daltons, so that they take up the shock as a deep solid would. Atoms over 5.4 Å to the side of the first contact have a weaker friction, which takes up what would have spread sideways, unless the projectile has touched them or they're off their sites. Spin-polarised states are tried as atoms come loose, but only for H and for those with two or more unpaired electrons when free, and not always for fast ones, which can be taken out from 1 Å beyond a bond's length. If a trial's state is lower, and the atom or group that gains the moment is loose, that gets the difference back as motion, having been pulled back by too high a state. Otherwise the difference is lost. Whatever comes clear of the slab is taken out of the cell, and its energy is corrected for the rest of its way by calculating it and the slab apart. The run ends 60 fs after the last atom had 1 eV or was on its way out, or at a limit of time or steps. It goes on for up to 510 fs after the hardest collision while a halogen, or a projectile heavier than He, is driven in and most of the energy is potential, since it may then rebound. If a bond has changed, an atom other than H is over 2 Å from its place, or the slab has gained or lost an atom, it's then relaxed with its back held, which is a sudden quench.", "surface": "The slab was cut from the bulk crystal, with 5 atomic layers. The lowest 2 are held at the bulk's places. For this impact it was repeated sideways, to 2.17 times the area. The cell is W₁₃₀, over 184 Å², and 8.9 Å thick. Here only 26 atoms count as its back, and the rest are free.", "known_errors": "This is one trajectory, and no yield or mean. The first collision changes smoothly with the aim and the energy, but what leaves and what damage stays can change wholly with a shift of a few tenths of an Å, as a real surface's vibrations would bring. The surface is undamaged, where one under a plasma is soon disordered. The electrons stay in their ground state, so an ion's neutralisation energy and any heating of the electrons are left out. Along the part of its path that lies no more than 1 Å outside the slab, Lindhard and Scharff's formula puts the projectile's loss to them at 0.1 eV (under 1% of its energy), which is only a rough guide for so slow an atom. The usual cells' sizes and frictions were tested with the learned potential NEP89 and a ZBL repulsion, on 780 impacts of Ar at 25 to 75 eV on 13 surfaces, against cells of about 800 to 1,500 atoms, which for the amorphous ones were wider but no deeper. The projectile's fate was the same in 97%, and the energy that it kept differed by a mean 0.4% of the impact's. Where either cell lost an atom off its top, both lost as many in about 70%. The counts of broken bonds differed by 28% of their mean. In r²SCAN this method passed our check against measured scattering and trapping of noble gases on Pt and W, which doesn't test damage or sputtering. For Xe of 4 to 14 eV on Pt(111), the 89 of 96 trajectories that left at the measured angles lost a mean 47% of their energy, against 53% measured at 800 K (Rettner, Barker and Bethune, Phys. Rev. Lett. 67, 2183 (1991), read off a later replot). Their mean error was 11% of the loss, and 34% of its larger changes, of which 94% had the right sign. That met the mark that we had set beforehand. Of He atoms of 8, 15 and 25 eV on W(100), in a narrower cell of 64 atoms with the c(2×2) reconstruction, 0 of 32, 4 of 32, 9 of 32 weren't reflected, which a thin slab and a short run overstate, against 1%, 6%, 20% measured (van Gorkum and Kornelsen, Radiat. Eff. 52, 25 (1980)). That met the mark that we had set beforehand.", "depths": "Depths count down from the host's top, which is the highest atom of its own elements in the slab at rest, outside any loose molecule, and are negative above that. Bonds are judged by distance.", "first_atoms_near_the_line_of_flight_in_r²SCAN": [{"atom": "W", "depth_Å": 0.0, "off_the_line_by_Å": 1.57, "bonded_to": "10 W", "its_shortest_bond_Å": 2.67, "Bader_charge_e": -0.06}, {"atom": "W", "depth_Å": 0.0, "off_the_line_by_Å": 1.73, "bonded_to": "10 W", "its_shortest_bond_Å": 2.67, "Bader_charge_e": -0.06}, {"atom": "W", "depth_Å": 0.0, "off_the_line_by_Å": 1.75, "bonded_to": "10 W", "its_shortest_bond_Å": 2.67, "Bader_charge_e": -0.06}, {"atom": "W", "depth_Å": 2.15, "off_the_line_by_Å": 0.51, "bonded_to": "14 W", "its_shortest_bond_Å": 2.67, "Bader_charge_e": 0.05}], "outcome_in_r²SCAN": "The Ar is reflected, and keeps 6.77 eV (45.1% of its energy). Nothing else leaves within 174 fs. No bond is left broken or new.", "the_trajectory_in_r²SCAN": {"fs": 174, "steps": 65, "the_projectile's_greatest_depth_Å": -0.78, "its_closest_approaches_Å": {"W": 1.9}, "what_came_clear": [{"what": "Ar", "through": "the top", "clear_after_fs": 115, "kinetic_energy_far_away_eV": 6.77, "degrees_from_the_normal": 3, "turned_by_degrees": 177, "cost_of_the_rest_of_its_way_when_taken_out_eV": 0.03}], "greatest_kinetic_energy_of_one_of_the_slab's_atoms_eV": {"W": {"in_the_trajectory": 2.09, "from_a_head-on_collision_of_two_free_atoms": 8.8}}, "where_the_energy_is_at_the_end_eV": {"the_motion_of_all_that_left": 6.77, "the_motion_of_all_that_stayed": 3.0, "potential_energy": 4.96, "taken_up_by_friction": 0.26, "lost_by_the_total's_error": 0.01}, "some_steps": {"columns": ["fs", "the projectile's depth, Å", "its kinetic energy, eV", "its nearest atom, Å", "the slab's kinetic energy, eV", "the potential energy, eV"], "rows": [[1.3, -3.99, 15.02, "W 4.29", 0.0, -0.03], [8.9, -3.34, 14.94, "W 3.69", 0.0, 0.04], [16.6, -2.69, 14.51, "W 3.11", 0.0, 0.46], [24.5, -2.04, 13.16, "W 2.58", 0.01, 1.81], [33.0, -1.4, 9.58, "W 2.12", 0.08, 5.31], [44.5, -0.85, 1.4, "W 1.91", 1.42, 12.2], [52.1, -0.8, 0.31, "W 1.92", 3.73, 10.95], [70.2, -1.43, 5.1, "W 2.51", 5.49, 4.38], [82.6, -2.09, 6.39, "W 3.14", 3.78, 4.8], [94.1, -2.74, 6.74, "W 3.74", 2.49, 5.74], [105.5, -3.39, 6.8, "W 4.29", 2.26, 5.89], [150.3, null, null, null, 2.3, 5.8]]}}, "the_hardest_collision": {"about": "The step with the greatest force on the projectile, before anything had left. Its potential energy counts from the slab at rest and the projectile far away, and is a single point in each method on r²SCAN's structures. ", "fs": 44.5, "depth_Å": -0.85, "nearest_atom": "W", "distance_Å": 1.91, "r²SCAN_force_eV_per_Å": 19.8, "the_projectile's_kinetic_energy_eV": 1.4, "potential_energy_eV": {"r²SCAN": 12.2, "r²SCAN+rVV10": 11.96, "PBEsol": 11.15, "RPBE": 13.13}, "the_methods'_spread": "1.98 eV, which is 13% of the impact's energy"}, "tests": [{"test": "The whole impact again in r²SCAN, with time steps half as long", "outcome": "The Ar is reflected, and keeps 6.74 eV (44.9% of its energy). Nothing else leaves within 174 fs. No bond is left broken or new.", "the_projectile's_greatest_depth_Å": -0.79, "the_fastest_recoil_eV": 2.09}], "starting_structure": {"about": "36 atoms at and beneath the first contact, relaxed in r²SCAN. All places are in Cartesian Å, with x and y from the aim, and z from the host's top. The line of flight crosses x = y = 0 at z = 0.00.", "cell": [[8.579, -10.784, 0.0], [13.821, 4.044, 0.0], [0.0, 0.0, 22.9]], "atoms": ["W 1.12 1.09 0.00", "W 0.65 -1.61 0.00", "W -1.74 -0.26 0.00", "W -1.26 2.44 0.00", "W 3.51 -0.26 0.00", "W -2.21 -2.95 0.00", "W 1.60 3.79 0.00", "W 3.03 -2.96 0.00", "W -4.12 1.09 0.00", "W 0.17 -4.30 0.00", "W 3.98 2.44 0.00", "W -4.59 -1.61 0.00", "W -0.78 5.13 0.00", "W -3.64 3.79 0.00", "W -0.31 0.41 -2.15", "W 2.08 -0.93 -2.15", "W -0.78 -2.28 -2.15", "W 2.55 1.76 -2.15", "W 0.17 3.11 -2.15", "W -2.69 1.76 -2.15", "W -3.17 -0.93 -2.15", "W 1.60 -3.63 -2.15", "W 4.94 0.42 -2.15", "W -2.21 4.46 -2.15", "W 4.46 -2.28 -2.15", "W -1.26 -4.98 -2.15", "W -3.64 -3.63 -2.15", "W 3.03 4.46 -2.15", "W -5.55 0.41 -2.15", "W 1.12 1.09 -4.40", "W 0.65 -1.61 -4.40", "W -1.74 -0.26 -4.40", "W -1.26 2.44 -4.40", "W 3.51 -0.26 -4.40", "W -2.21 -2.96 -4.40", "W 1.60 3.79 -4.40"]}, "run_times": ["r²SCAN relaxation in VASP, 2 runs (130 atoms): 6,508 to 8,967 s each on 32 vCPUs (AMD EPYC).", "single points of a free atom or molecule in VASP, in several spin states (r²SCAN) (1 atoms): 32 s on 16 vCPUs (AMD EPYC).", "a leg of a r²SCAN trajectory in VASP, 4 runs (131 atoms): 4,744 to 13,740 s each on 32 vCPUs (AMD EPYC).", "single points in VASP (r²SCAN, r²SCAN+rVV10, PBEsol, RPBE), 2 runs (130 to 131 atoms): 1,389 to 1,585 s each on 32 vCPUs (AMD EPYC, Intel Xeon).", "single points of a free atom or molecule in VASP, in several spin states (r²SCAN, r²SCAN+rVV10, PBEsol, RPBE) (1 atoms): 54 s on 16 vCPUs (AMD EPYC).", "r²SCAN single point in VASP, with Bader's charges by critic2 (130 atoms): 938 s on 32 vCPUs (AMD EPYC)."]}